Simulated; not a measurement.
{"formula": "CsKSnF6", "space_group": "P312", "property": "relaxed structure and formation energy", "method": {"name": "r²SCAN", "program": "dft", "known_error": "On oxides and halides in our tests, it missed measured formation enthalpies by 0.07 eV per atom and volumes by 1% on average. Its competing phases and elements may have used any of our builds. Put on one zero, their energies agreed within 0.13 meV per atom in nine of ten, but about one magnetic run in fifty ended in another state."}, "notes": ["A learned potential took the relaxation's first steps, and DFT finished it. No distortion of lower symmetry was looked for, except any that an order of spins or orbitals brings, so the crystal may be unstable against one.", "The values with spin–orbit coupling rest on a further run, with no atom moved. All the others leave it out.", "The hull is built from a list of measured and predicted phases of these elements, in the same method. Most of those were relaxed by a learned potential and then loosely by DFT, which in a few left the potential's cell as it was.", "The formation energy is relative to bcc Cs, bcc K, grey Sn and F₂ molecules.", "Our list of phases has no other structure of this formula, so none was compared.", "The gap of a halide in r²SCAN is typically 25 to 35% too narrow, by our tests."], "values": {"formation_energy_eV_per_atom": -2.965, "energy_above_hull_meV_per_atom": 37, "cohesive_energy_eV_per_atom": 4.08, "band_gap_eV": 6.49, "gap_is_direct": true, "least_direct_gap_eV": 6.49, "density_g_per_cm3": 3.27, "volume_Å3_per_atom": 22.83, "magnetic_order": "none", "formation_energy_with_spin_orbit_eV_per_atom": -2.962, "band_gap_with_spin_orbit_eV": 6.49, "least_direct_gap_with_spin_orbit_eV": 6.49, "dimensions_of_bonding": 3, "is_polar": false, "nearest_neighbours_Å": {"Sn–F": 1.98, "K–F": 2.63, "Cs–F": 3.03}, "neighbours": {"Cs": "6 F at 3.03 Å [CsF₆ octahedron, angles 82 to 103°]", "K": "6 F at 2.63 Å", "Sn": "6 F at 1.98 Å [SnF₆ octahedron]", "F": "1 Sn at 1.98 Å, 1 K at 2.63 Å and 1 Cs at 3.03 Å"}, "shortest_distances_of_other_pairs_Å": {"K–Sn": 3.69}, "lowest_mixture_of_other_formulas": [{"formula": "Cs2SnF6", "space_group": "P-3m1", "share_of_atoms": 0.5, "formation_energy_eV_per_atom": -3.016, "structure_is_from": "the Materials Project"}, {"formula": "K2SnF6", "space_group": "P-3m1", "share_of_atoms": 0.5, "formation_energy_eV_per_atom": -2.989, "structure_is_from": "the Materials Project"}], "energy_above_that_mixture_meV_per_atom": 37}, "structure": {"cell": {"a": 6.386, "c": 5.819}, "sites": [["Cs", "1a", 0, 0, 0], ["K", "1d", "1/3", "2/3", 0.5], ["Sn", "1f", "2/3", "1/3", 0.5], ["F", "6l", 0.4143, 0.0741, 0.6918]], "relaxed_in": "r²SCAN", "before_relaxation": {"source": "a calculated one from the Alexandria database", "space_group": "P312", "cell": {"a": 6.493, "c": 5.731}, "sites": [["Cs", "1a", 0, 0, 0], ["K", "1d", "1/3", "2/3", 0.5], ["Sn", "1f", "2/3", "1/3", 0.5], ["F", "6l", 0.4143, 0.0732, 0.697]]}}, "notes_on_the_results": {"notes": ["No moments survive from a start with parallel spins.", "The band gap is direct, at Γ."]}, "run_times": {"relaxation_and_ground_state": ["The learned potential PET-MAD, first guess at the structure, which DFT may not use (9 atoms): 10 s on 4 vCPUs (Intel Xeon).", "r²SCAN single point, 3 runs (9 atoms): from 10 s (36 k-points) to 20 s (4×4×4 k-mesh, spin-polarised) on 4 vCPUs (Intel Xeon), summing to 46 s.", "r²SCAN relaxation (9 atoms, 4×4×4 k-mesh, 5 steps): 18 s on 4 vCPUs (Intel Xeon).", "r²SCAN single point with band energies, 2 runs (9 atoms, 4×4×4 k-mesh): 11 s (bands at 3 k-points) and 24 s (bands at 62 k-points) on 4 vCPUs (Intel Xeon).", "r²SCAN+SOC single point with band energies (9 atoms, 36 k-points, bands at 8 k-points): 24 s on 4 vCPUs (Intel Xeon).", "Together these used 8.9 vCPU-minutes."]}}